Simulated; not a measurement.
{"formula": "Ta4CrSi3", "space_group": "I4/mcm", "property": "Bader charges", "method": {"name": "r²SCAN, with Bader's analysis of the density", "program": "our DFT code", "known_error": "In our tests on over 100 crystals, our DFT code's and VASP's mean charges of an element differed by 0.01 e in the median, and by about 0.3 e at most, in perchlorates, where our DFT code's match a calculation with all the electrons."}, "notes": ["Sites are numbered by element in the order of the structure's list, and are given only where an element's atoms differ by 0.05 e or more.", "A Bader charge is not an oxidation state: in a salt it's usually smaller, and in an alloy it also counts how the atoms share the space.", "Our own script averages the atoms' charges, and gives any maximum of the density on a bond between two like atoms of a non-metal or metalloid to those atoms.", "Electrons between the atoms, as in an electride, count as an atom's unless the density has a maximum there.", "The values leave out spin–orbit coupling.", "The remaining notes are on the crystal's structure and ground state.", "r²SCAN puts the magnetic metals Cr, Fe and Co too low in energy beside many of their compounds, so one that has been made can seem unstable, most of all where that element is among its competing phases.", "r²SCAN can give a metal moments that are too large, or that the real one lacks, and can choose the wrong order."], "structure": {"cell": {"a": 9.91, "c": 4.92}, "sites": [["Ta", "16k", 0.08, 0.2183, 0], ["Cr", "4b", 0, 0.5, 0.25], ["Si", "4a", 0, 0, 0.25], ["Si", "8h", 0.1576, 0.6576, 0]], "relaxed_in": "r²SCAN", "starting_structure": "a guess, made by putting other elements into a known structure and scaling its cell"}, "values": {"mean_charges_e": {"Ta": 0.8, "Cr": 0.47, "Si": -1.23}, "charges_of_unlike_sites_e": {"Si1": -1.17, "Si2": -1.26}, "mean_basin_volumes_Å3": {"Ta": 14.8, "Cr": 11.7, "Si": 16.6}}, "ground_state": {"method": "r²SCAN", "program": "our DFT code", "energy_above_hull_meV_per_atom": 22, "magnetic_order": "antiferromagnetic"}, "run_times": {"this_property": ["Our DFT code, r²SCAN single point with Bader charges (32 atoms, 180 k-points, spin-polarised): 1.8 min on 16 vCPUs (AMD EPYC)."]}}